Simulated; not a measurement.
{"formula": "ScPuCl6", "space_group": "C2/m", "property": "magnetic ordering temperature, exchange couplings and magnons", "method": {"name": "r²SCAN+rVV10 fit to collinear orders' energies, with a classical Monte Carlo", "program": "The DFT code and UppASD 6.0.2", "known_error": "Our tests had too few crystals with such spins to give its error."}, "notes": ["These values belong to the calculated collinear order, which may well not be the real one, and another order would have others.", "The couplings are from the energies of collinear orders, with the relaxed crystal held. 16 runs were made, in cells of up to 32 atoms. The k-meshes have 24 to 48 points.", "The Curie–Weiss temperature is much rougher than an ordering temperature, and can have the wrong sign where couplings compete.", "With the same couplings, quantum spins S would have mean-field and Curie–Weiss temperatures (S + 1)/S times as large as these classical ones.", "The remaining notes are on the crystal's structure and ground state.", "A partly filled 5f shell has several states in r²SCAN, and a calculation can end in one that is up to 0.1 eV per atom above the lowest, with another gap and another ranking of the magnetic orders.", "r²SCAN puts the filled 5f levels of plutonium too high and the empty ones too low, so the real gap may be much wider than r²SCAN's, as it was by 1.5 to 2 eV in our tests of three dioxides.", "With spin–orbit coupling a gap in r²SCAN+rVV10 is usually too narrow, so it needn't be nearer the real one than the gap without.", "r²SCAN+rVV10 can choose the wrong magnetic order, or give one to a crystal that really has none."], "caution": "Some of these results are doubtful; see the notes after them.", "values": {"curie_temperature_K": null}, "structure": {"cell": {"a": 6.57, "b": 10.75, "c": 6.414, "beta": 105.82}, "sites": [["Sc", "2a", 0, 0, 0], ["Pu", "2d", 0, 0.5, 0.5], ["Cl", "4i", 0.2517, 0, 0.7728], ["Cl", "8j", 0.2186, 0.1602, 0.24]], "relaxed_in": "r²SCAN+rVV10", "starting_structure": "a calculated one from the Alexandria database"}, "ground_state": {"method": "r²SCAN+rVV10", "program": "dft", "energy_above_hull_meV_per_atom": 70, "magnetic_order": "ferromagnetic", "kind_of_order_is_decided_in_this_method": false}, "notes_on_the_results": {"notes": ["Because of the f moments of Pu, none of the figures below is given as a value.", "They are fitted to E = −Σ J e·e over pairs of unit vectors, so a positive J favours parallel spins. There are 5 couplings, out to 8.3 Å, which take in those of longer bonds. The fit misses the energies by 0.00 meV per spin, where those energies span 0.48 meV per spin. The spins are Pu 5.0 μB, by the orders' net moments. Spin–orbit coupling is left out, and the functional describes the f moments of Pu badly, so what follows may be far from the truth. One of the orders lies 0.30 meV per spin below the calculated order.", "The chief couplings in meV, each with the first atom's number of such neighbours: Pu–Pu +0.04 (4 at 6.30 Å), −0.05 (2 at 6.41 Å), +0.01 (2 at 6.57 Å), −0.12 (2 at 7.83 Å), +0.01 (4 at 8.33 Å).", "All of one atom's couplings add up to: Pu −0.12 meV.", "Cooled in UppASD, the model ends in another collinear order, 0.30 meV per spin below this order. In that state the Pu–Pu pairs at 6.41 Å that are parallel in this order have a mean cosine of −1.00, and the Pu–Pu pairs at 7.83 Å that are parallel in this order have a mean cosine of −1.00.", "In a classical Monte Carlo (UppASD) the cooled state orders at 1.4 K, against 1.9 K in mean field. That state isn't the collinear order that was calculated. The Curie–Weiss temperature is −0.46 K for these classical spins.", "The remaining notes are on the crystal's structure and ground state.", "The ground state's moments on plutonium are the spins alone, without the orbital moments that spin–orbit coupling brings. The real moments on plutonium, and their order, may be quite different, or they may vanish.", "The magnetic order is undecided, since the lowest states are too close to rank with confidence.", "The gap depends on the order: in r²SCAN+rVV10 and on the same k-points, another state, with opposed spins and no net moment, has a gap that is 0.07 eV wider."]}, "run_times": {"this_property": ["r²SCAN+rVV10 single point, 16 runs (spin-polarised): from 19 s (16 atoms, 48 k-points) to 2.5 min (32 atoms, 30 k-points) on 16 vCPUs, summing to 20 min.", "UppASD, classical Heisenberg Monte Carlo temperature scan with the model's ground state (1 spin and 7 couplings per cell, supercells of some thousands of spins): 28 s on 16 vCPUs (AMD EPYC).", "Together these used 5.5 vCPU-hours."]}}